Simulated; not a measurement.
{"formula": "CaZrN2", "space_group": "R-3m", "property": "lattice thermal conductivity", "of": {"temperature_K": 600}, "method": {"name": "the phonons' Boltzmann equation with three-phonon, four-phonon and isotope scattering, and wave-like tunnelling between branches, on forces from r²SCAN", "program": "The DFT code, phono3py 4.13 and FourPhonon 1.3, with our own scripts for the force constants", "known_error": "In our test of r²SCAN near 300 K on 7 crystals with such strongly damped phonons, it was typically a factor of 1.4 from the measured value, and mostly too low."}, "notes": ["The crystal is taken as perfectly ordered, and any mixing of its elements on one kind of site, as in a solid solution, would usually lower the conductivity, and greatly if their masses differ widely.", "The conductivity is a mean over directions, for the perfect lattice as it is at 0 K, whether or not that survives to this temperature.", "The force constants were fitted to the forces in 108 randomly displaced supercells, with Born charges found by perturbation theory with r²SCAN.", "The strongest bonds set the cubic forces' share, which says little of a loosely held atom.", "The carriers' medians are weighted by the heat that each mode carries, and that of the free path needn't be the product of the other two. These medians follow whichever modes still carry the heat, so more scattering can raise them.", "Branches are counted from the lowest at each wavevector.", "The phonons' mesh has 3,969 wavevectors, and a listed mode's share of the heat is that of all its equivalent wavevectors together. The modes nearest Γ also stand for the longer waves that the mesh misses, so their shares, and those of the lowest frequencies, depend on the mesh.", "Tunnelling between branches is in the conductivity, and is left out of the shares of the heat and of the medians.", "The grains' walls are taken to scatter every phonon. The values by axis within one grain have the bulk crystal's tunnelling.", "Wavevectors q are in the reciprocal axes of the conventional cell."], "caution": "Some of these results are doubtful; see the notes after them.", "values": {"conductivity_W_per_m_K": 5.9, "conductivity_by_axis_W_per_m_K": {"a": 6.9, "b": 6.9, "c": 4.1}, "isotopically_pure_conductivity_W_per_m_K": 6.0, "conductivity_in_100_nm_grains_W_per_m_K": 4.9, "conductivity_by_axis_within_one_100_nm_grain_W_per_m_K": {"a": 5.7, "b": 5.7, "c": 3.2}, "frequency_below_which_heat_is_carried_in_100_nm_grains_cm-1": {"50%": 163, "90%": 345}, "percent_of_heat_by_the_lowest_three_branches_in_100_nm_grains": 63, "lattice_thermal_diffusivity_mm2_per_s": 2.0, "isochoric_heat_capacity_MJ_per_m3_K": 2.93, "heat_carriers": {"median_free_path_nm": 6.5, "median_speed_km_per_s": 4.2, "median_lifetime_ps": 1.6, "percent_of_heat_capacity_that_carries_half_the_heat": 2.1}, "frequency_below_which_heat_is_carried_cm-1": {"50%": 131, "90%": 323}, "percent_of_heat_by_frequency_cm-1": {"0 to 50": 17, "50 to 100": 20, "100 to 150": 18, "150 to 200": 13, "200 to 250": 12, "250 to 300": 6, "300 to 350": 5, "350 to 400": 4, "over 400": 4}, "percent_of_heat_by_branch": {"1": 10, "2": 30, "3": 29, "4": 8, "5": 9, "6": 5, "7 to 12": 9}, "modes_that_carry_the_most_heat": [{"branch": 3, "at": "q = (1/21, 0, 0)", "equivalent_wavevectors": 6, "frequency_cm-1": 47, "speed_km_per_s": 8.5, "lifetime_ps": 24, "percent_of_heat": 5.9}, {"branch": 2, "at": "q = (1/21, 0, 0)", "equivalent_wavevectors": 6, "frequency_cm-1": 29, "speed_km_per_s": 5.1, "lifetime_ps": 25, "percent_of_heat": 2.2}, {"branch": 2, "at": "q = (0, 1/21, 1/3)", "equivalent_wavevectors": 6, "frequency_cm-1": 46, "speed_km_per_s": 5.2, "lifetime_ps": 22, "percent_of_heat": 2.1}, {"branch": 3, "at": "q = (0, 1/21, 1/3)", "equivalent_wavevectors": 6, "frequency_cm-1": 69, "speed_km_per_s": 7.8, "lifetime_ps": 8.8, "percent_of_heat": 1.9}, {"branch": 1, "at": "q = (1/21, 0, 1/3)", "equivalent_wavevectors": 6, "frequency_cm-1": 43, "speed_km_per_s": 4.6, "lifetime_ps": 21, "percent_of_heat": 1.6}, {"branch": 3, "at": "q = (0, 0, 1/3)", "equivalent_wavevectors": 2, "frequency_cm-1": 55, "speed_km_per_s": 8.2, "lifetime_ps": 14, "percent_of_heat": 1.5}, {"branch": 3, "at": "q = (1/21, 1/21, 1/3)", "equivalent_wavevectors": 12, "frequency_cm-1": 93, "speed_km_per_s": 7.7, "lifetime_ps": 4.4, "percent_of_heat": 1.5}, {"branch": 2, "at": "q = (1/21, 0, 1/3)", "equivalent_wavevectors": 6, "frequency_cm-1": 45, "speed_km_per_s": 5.1, "lifetime_ps": 16, "percent_of_heat": 1.4}], "heat_capacity_weighted_anharmonic_linewidth_percent_of_frequency": 5.2, "cubic_forces_at_classical_thermal_displacements_percent_of_harmonic": 17, "four_phonon_percent_of_heat_carrying_phonons_scattering": 15, "tunnelling_percent_of_conductivity": 7}, "structure": {"cell": {"a": 3.31, "c": 16.788}, "sites": [["Ca", "3a", 0, 0, 0], ["Zr", "3b", 0, 0, 0.5], ["N", "6c", 0, 0, 0.2383]], "relaxed_in": "r²SCAN", "starting_structure": "a calculated one from the Materials Project"}, "ground_state": {"method": "r²SCAN", "program": "dft", "energy_above_hull_meV_per_atom": 0, "magnetic_order": "none"}, "notes_on_the_results": {"notes": ["The conductivity would be 18% higher without four-phonon scattering, and 1% lower in the relaxation-time approximation.", "Our own correction for the longest sound waves, which phono3py's mesh samples poorly, gives 8% of the conductivity.", "Tunnelling isn't calculated again for the mean values without four-phonon scattering, with one isotope of each element and in grains, but is held at 0.44 W/(m K).", "By the fitted force constants, the lowest optical mode at Γ is 135 cm⁻¹, moving the atoms mostly perpendicular to c, with 43% of its kinetic energy on Zr, 35% on Ca and 23% on N; and the lowest mode of the waves that double the cell, at q = (0, 0, 3/2), is 83 cm⁻¹, moving the atoms mostly perpendicular to c, with 98% of its kinetic energy on Zr.", "At 600 K its phonons are strongly damped. Heat then also shifts their frequencies, which is left out, and can change the value by a third or more.", "A separate calculation of its harmonic spectrum, by frozen waves, found no imaginary mode at its own wavevectors.", "The remaining notes are on the crystal's structure and ground state.", "At its size, the gap in r²SCAN is typically 20 to 40% too narrow, by our tests, and can be under half the real one."]}, "run_times": {"this_property": ["Drawing of randomly displaced supercells: 1 s on 4 vCPUs (AMD EPYC).", "r²SCAN single point, 108 runs: from 9 s (16 atoms, 3×3×3 k-mesh) to 27 s (32 atoms, 18 k-points) on 4 vCPUs (AMD EPYC), summing to 28 min.", "r²SCAN single point, 4 runs (32 atoms): from 12 s (32 k-points) to 16 s (36 k-points) on 16 vCPUs (AMD EPYC), summing to 58 s.", "r²SCAN DFPT permittivity and Born charges with their ground state (4 atoms, 500 k-points, further k-points of its own for the field's response): 41 s on 4 vCPUs (AMD EPYC).", "phono3py and FourPhonon, phonon Boltzmann transport with three-phonon scattering and randomly sampled four-phonon processes, after a fit of force constants to given forces (4 atoms, 3,969 three-phonon q-points): 3.1 min on 16 vCPUs (Intel Xeon).", "Together these used 3.0 vCPU-hours."]}}